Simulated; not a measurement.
{"material": "amorphous Si₅₈Ge₃₃B₉ oxide", "family": "silicate glasses and oxynitrides", "design": {"base": "Si", "second": "Ge", "second_percent": 33, "third": "B", "third_percent": 9, "fourth": null, "fourth_percent": 0, "nitrogen": 0}, "nominal_atomic_percent": {"B": 3.05, "Ge": 11.17, "O": 66.16, "Si": 19.63}, "method": "One cell of this glass, which learned potentials quenched from the melt and DFT then relaxed. One cell's values scatter about the glass's. Springs kept the hot anions from pairing. So fast a quench leaves more disorder than a real glass has, and the composition may really crystallise or unmix. VASP then calculated the cells in r²SCAN+rVV10 at one k-point, without spin. A cell counts as relaxed if no force is over 0.15 eV/Å. A learned potential proposes how the ions follow a strain or a field, and directions in which it slides are pinned. That can leave one cell's modulus a fifth too high. The moduli are Voigt's averages, an upper bound. Neighbours are counted within 1.32 times the cation's usual distance to its three nearest anions, and their means are over the cations. The mean bond length averages each kind of bond's median. The formation energy is from the elements' crystals and molecules, whose runs had their own cutoff and k-meshes, with no correction. The electrons' responses are plain r²SCAN's. The spectrum is of independent electrons on a finer mesh, with the empty bands raised by HSE06's shift. Tauc's line is fitted where α is 30,000 to 200,000 per cm, and no gap is given where it ends well below the cells' lowest transitions. The index is at 633 nm, from ε∞ in a finite field, with that spectrum's dispersion.", "check_against_measurements": {"summary": "Against measurements on dense films and bulk glasses of oxides and oxynitrides, this method's mean error, and its root-mean-square error in a change, were: density 1% low and 5% (45 cases); Young's modulus 18% low and 21% (29 cases); index 1% high and 3% (34 cases); dielectric constant κ 3% low and 37% (76 cases); Tauc gap 13% low and 23% (31 cases, and 1 with no value). Over amorphous materials of all sorts, they were 1% high and 2% for 50 bond lengths, and 1% high and 13% for 53 coordination numbers. No formation energy or thermal conductivity was compared.", "properties": {"density": {"bar": "met", "least_change_taken_as_resolved": "12%"}, "Young's modulus": {"bar": "missed, with an error in a change of 21% (23% among films), against a bar of 11% and 64% for predicting no change", "least_change_taken_as_resolved": "26%"}, "refractive index": {"bar": "missed, with an error in a change of 4.1% among films, against a bar of 3.5% and 19% for predicting no change", "least_change_taken_as_resolved": "7%"}, "dielectric constant κ": {"bar": "missed, with an error in a change of 37% (45% among films), against a bar of 15% and 90% for predicting no change", "least_change_taken_as_resolved": "57%"}, "Tauc gap": {"bar": "missed, with an error in a change of 23%, against a bar of 9% and 39% for predicting no change", "least_change_taken_as_resolved": "26%"}, "mean bond length": {"bar": "missed, with an error in a change of 2.7% among films, against a bar of 2% and 22% for predicting no change", "least_change_taken_as_resolved": "4%"}, "mean coordination number": {"bar": "missed, with an error in a change of 13% (15% among films), against a bar of 10% and 69% for predicting no change", "least_change_taken_as_resolved": "17%"}}}, "atoms_in_the_cell": {"B": 4, "Ge": 11, "O": 68, "Si": 20}, "density_g_per_cm3": 2.594, "youngs_modulus_gpa": 46.724, "mean_coordination": 3.886, "mean_bond_length_angstrom": 1.64, "formation_energy_ev_per_atom": -2.505, "static_dielectric_constant": 4.084, "refractive_index": 1.496, "tauc_gap_ev": 6.242, "bulk_modulus_gpa": 39.959, "shear_modulus_gpa": 17.901, "electronic_dielectric_constant": 2.211, "hse06_gap_between_levels_at_gamma_ev": 5.972, "failures": [], "structure_from_the_learned_potential": {"cubic_cell_side_angstrom": 11.653, "positions_angstrom": {"B": [[1.141, 4.958, 4.766], [4.46, 1.12, 11.048], [0.03, 7.296, 2.494], [3.468, 5.347, 11.099]], "Ge": [[8.293, 1.582, 2.461], [3.886, 1.78, 7.526], [3.803, 6.323, 8.567], [4.143, 8.576, 4.826], [1.68, 11.288, 8.729], [5.443, 3.49, 11.422], [1.063, 5.361, 0.83], [5.314, 3.824, 7.48], [3.803, 11.267, 1.421], [8.081, 4.22, 0.588], [6.014, 10.568, 11.254]], "O": [[0.652, 8.498, 2.368], [10.35, 7.272, 2.734], [2.31, 4.339, 4.466], [5.506, 3.042, 1.445], [10.769, 4.328, 9.565], [4.567, 3.198, 3.797], [9.539, 1.163, 3.588], [10.207, 10.582, 11.378], [5.32, 9.871, 9.826], [2.876, 8.215, 5.96], [7.189, 6.153, 6.184], [4.682, 5.387, 5.265], [10.361, 6.711, 8.479], [0.032, 3.944, 0.476], [1.094, 6.248, 5.267], [8.445, 0.44, 1.151], [11.642, 4.222, 4.584], [2.433, 10.92, 5.511], [9.221, 8.904, 4.461], [0.009, 9.688, 5.232], [10.232, 2.265, 5.872], [9.338, 5.16, 11.55], [5.759, 0.656, 11.015], [5.171, 10.207, 1.106], [4.195, 0.908, 2.529], [9.337, 9.73, 1.966], [11.115, 9.052, 9.4], [3.426, 8.171, 3.332], [3.77, 5.634, 2.787], [5.374, 7.336, 1.719], [0.111, 6.239, 11.249], [8.671, 3.172, 1.843], [2.946, 6.058, 10.071], [0.645, 11.138, 7.333], [9.05, 4.485, 5.371], [4.378, 7.946, 8.448], [5.663, 7.833, 5.122], [2.575, 6.033, 7.386], [2.686, 9.909, 9.141], [0.721, 7.913, 7.34], [6.585, 5.823, 3.623], [4.351, 0.936, 6.06], [3.424, 0.343, 11.506], [5.236, 5.337, 8.335], [2.433, 10.316, 1.858], [6.749, 3.663, 6.502], [9.6, 11.237, 5.71], [0.567, 11.398, 10.037], [2.701, 4.908, 0.491], [3.669, 3.42, 6.898], [7.128, 3.458, 10.971], [4.705, 10.229, 4.741], [4.802, 5.073, 11.113], [7.829, 7.757, 2.455], [7.654, 10.043, 11.444], [2.8, 7.693, 1.012], [4.223, 2.431, 10.771], [0.215, 0.57, 4.882], [4.437, 10.355, 7.335], [7.067, 5.508, 1.123], [2.666, 1.069, 8.522], [9.927, 8.889, 7.027], [11.076, 4.522, 7.044], [8.653, 4.812, 7.968], [5.361, 2.273, 8.375], [0.927, 9.281, 11.573], [6.699, 1.56, 3.209], [0.758, 6.111, 2.374]], "Si": [[1.798, 7.103, 6.455], [10.22, 5.12, 8.274], [4.205, 9.519, 8.712], [10.519, 3.848, 5.675], [10.065, 9.663, 5.612], [3.842, 4.617, 4.069], [1.745, 8.961, 1.268], [8.913, 10.615, 0.68], [6.741, 6.61, 2.218], [9.208, 8.429, 2.912], [10.835, 4.878, 11.069], [10.271, 0.904, 5.001], [11.518, 10.043, 10.613], [0.857, 10.989, 5.723], [5.239, 2.153, 2.754], [3.841, 7.14, 2.171], [6.045, 6.28, 5.068], [3.989, 11.042, 5.929], [7.94, 4.764, 6.518], [10.949, 8.158, 8.068]]}}, "structure_relaxed_by_dft": {"cubic_cell_side_angstrom": 11.684, "positions_angstrom": {"B": [[1.14, 4.987, 4.773], [4.463, 1.121, 11.079], [0.028, 7.306, 2.505], [3.469, 5.351, 11.122]], "Ge": [[8.316, 1.587, 2.469], [3.905, 1.782, 7.557], [3.799, 6.337, 8.582], [4.149, 8.607, 4.84], [1.682, 11.315, 8.756], [5.45, 3.495, 11.443], [1.064, 5.363, 0.841], [5.321, 3.841, 7.489], [3.806, 11.296, 1.426], [8.094, 4.232, 0.587], [6.024, 10.599, 11.283]], "O": [[0.664, 8.503, 2.377], [10.374, 7.295, 2.741], [2.314, 4.368, 4.48], [5.529, 3.046, 1.437], [10.798, 4.364, 9.586], [4.573, 3.212, 3.79], [9.566, 1.197, 3.607], [10.228, 10.587, 11.407], [5.319, 9.9, 9.857], [2.875, 8.242, 5.967], [7.209, 6.158, 6.186], [4.698, 5.383, 5.287], [10.392, 6.739, 8.488], [0.041, 3.943, 0.467], [1.091, 6.28, 5.27], [8.484, 0.433, 1.169], [11.67, 4.248, 4.596], [2.449, 10.966, 5.544], [9.269, 8.927, 4.477], [0.028, 9.724, 5.25], [10.283, 2.277, 5.892], [9.369, 5.155, 11.584], [5.767, 0.658, 11.042], [5.177, 10.234, 1.106], [4.212, 0.911, 2.529], [9.356, 9.743, 1.971], [11.168, 9.079, 9.419], [3.445, 8.203, 3.338], [3.78, 5.661, 2.807], [5.388, 7.349, 1.72], [0.109, 6.252, 11.298], [8.687, 3.175, 1.838], [2.939, 6.048, 10.082], [0.645, 11.185, 7.354], [9.075, 4.485, 5.385], [4.378, 7.961, 8.483], [5.658, 7.843, 5.152], [2.579, 6.05, 7.386], [2.683, 9.926, 9.155], [0.728, 7.937, 7.357], [6.579, 5.842, 3.631], [4.389, 0.935, 6.095], [3.429, 0.336, 11.538], [5.24, 5.361, 8.337], [2.439, 10.334, 1.859], [6.767, 3.672, 6.52], [9.647, 11.272, 5.711], [0.573, 11.423, 10.075], [2.707, 4.93, 0.499], [3.671, 3.422, 6.917], [7.141, 3.473, 10.995], [4.715, 10.261, 4.757], [4.808, 5.079, 11.139], [7.842, 7.776, 2.495], [7.665, 10.075, 11.491], [2.808, 7.712, 1.022], [4.223, 2.435, 10.8], [0.224, 0.576, 4.889], [4.45, 10.367, 7.357], [7.102, 5.534, 1.133], [2.696, 1.052, 8.561], [9.975, 8.927, 7.044], [11.104, 4.547, 7.057], [8.683, 4.832, 7.976], [5.379, 2.298, 8.409], [0.924, 9.299, 11.611], [6.715, 1.569, 3.206], [0.749, 6.111, 2.386]], "Si": [[1.799, 7.128, 6.463], [10.25, 5.147, 8.29], [4.21, 9.538, 8.737], [10.553, 3.863, 5.69], [10.111, 9.696, 5.625], [3.849, 4.63, 4.079], [1.748, 8.979, 1.272], [8.936, 10.633, 0.685], [6.756, 6.632, 2.227], [9.23, 8.45, 2.929], [10.868, 4.886, 11.101], [10.31, 0.918, 5.011], [11.551, 10.066, 10.647], [0.871, 11.033, 5.742], [5.25, 2.161, 2.753], [3.855, 7.164, 2.18], [6.051, 6.292, 5.083], [4.011, 11.073, 5.956], [7.961, 4.771, 6.529], [10.989, 8.187, 8.088]]}}, "run_times": ["melt and quench on the learned potential PET-MAD-S 1.6 (with VASP's single points, to correct its pressure), 6 runs (98 to 103 atoms): 6,234 to 13,692 s each on 4 vCPUs (AMD EPYC).", "r²SCAN+rVV10 relaxation in VASP, 6 runs (98 to 103 atoms): 489 to 1,273 s each on 16 vCPUs (AMD EPYC, Intel Xeon).", "r²SCAN response to a field in VASP, 4 runs (101 to 103 atoms): 1,903 to 2,967 s each on 16 vCPUs (AMD EPYC).", "r²SCAN+rVV10 force constants in VASP, 4 runs (101 to 103 atoms): 1,482 to 2,052 s each on 16 vCPUs (AMD EPYC, Intel Xeon).", "r²SCAN+rVV10 elastic constants in VASP, 6 runs (98 to 103 atoms): 1,487 to 3,022 s each on 16 vCPUs (AMD EPYC, Intel Xeon).", "HSE06 levels in VASP, 4 runs (101 to 103 atoms): 229 to 352 s each on 16 vCPUs (AMD EPYC).", "r²SCAN optical spectrum in VASP, 4 runs (101 to 103 atoms): 828 to 1,166 s each on 16 vCPUs (AMD EPYC).", "r²SCAN response to a field in VASP (again, by damped steps, as the Born charges had missed their sum rule), 2 runs (101 to 103 atoms): 3,317 to 3,344 s each on 16 vCPUs (AMD EPYC)."]}